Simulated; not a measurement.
{"material": "Re(0001) on Ta₂C(0001) (anti-CdI₂ structure)", "family": "metal films on conducting carbides and nitrides", "design": {"metal": "Re(0001)", "substrate": "Ta2C(0001)"}, "interface": "Re(0001) on Ta₂C(0001) (anti-CdI₂ structure)", "metal_structure": "hcp", "model": "A clean film on a clean face, at 0 K. It is strained to a common cell with at least six of its atoms to a layer, and never to a smaller one or a multiple of that, even where the two lattices match, so it usually meets the face at many different sites. The work of adhesion is the work to part them, or twice the metal's surface energy if that is less. The contact angle follows from it by the Young–Dupré equation.", "method": "r²SCAN+rVV10 with PAW at 450 eV, in the DFT code. The learned potential PET-MAD searched for the face's reconstruction and the film's placing, and DFT relaxed the lowest that it found, with the ceramic's lower half held and the film's outer layers rigid. There is no dipole correction. Each material's crystal and surface energy, and an insulator's band edges, were calculated once beforehand, and aren't among this design's timed runs.", "check_against_measurements": {"summary": "The work of adhesion was compared with published wetting, mostly read at second hand (Samsonov 1980, Xiao 1996, Nicholas 1998, Frage 2002, and others). Nearly all is of liquid drops, whose works were divided by 0.78, the median ratio of the liquids' measured tensions to the calculated surface energies. Only six pairs on these crystals were scored, too few for a verdict. Changes between Ag, Cu, Co and Ni on TiN were 0.89 J/m² off, against 1.68 for predicting none. The one change of substrate was 2.7 J/m² off, against a single doubtful angle for Co on ZrN, so the least change is supported only for a change of metal. On TiN and TiC, Ag, Cu, Co and Sn came out 0.5 to 1.2 J/m² too high. Pairs that reacted in the laboratory or were disputed were left out, though some are allowed here, such as Co on TiC. The angle was not scored, and the height is unchecked. Those six are all on the rock salt structure. Two that were found later, Cu on Mo₂C and Ag on Ti₂SnC, were missed by 0.1 and 0.2 J/m². The second was calculated to wet fully, so its value is just twice silver's surface energy. The other structures are unchecked, as are films of Sb, Bi and compounds.", "properties": {"work of adhesion": {"bar": "missed, with an error in a change of 1.30 J/m² where at most 0.45 was allowed, on 4 independent changes where 8 were needed", "least_change_taken_as_resolved": "1.5 J/m²"}}}, "work_of_adhesion_J_per_m2": 5.76, "work_to_part_J_per_m2": 5.76, "work_to_part_before_sides_relax_J_per_m2": 6.14, "work_to_part_by_PET_MAD_J_per_m2": 5.49, "given_back_as_sides_relax_J_per_m2": {"film": 0.27, "ceramic": 0.12}, "contact_angle_degrees": 37, "metal_surface_energy_J_per_m2": 3.21, "ceramic_surface_energy_mean_of_both_faces_J_per_m2": 3.41, "first_layer_above_highest_ceramic_atom_angstrom": 2.37, "first_layer_to_nearest_ceramic_atom": {"Re–Ta": {"least_angstrom": 2.61, "mean_angstrom": 2.71, "film_atoms": 9, "film_atoms_near_the_least": 9, "near_means_within_angstrom": 0.35}, "Re–C": {"least_angstrom": 3.66, "mean_angstrom": 3.82, "film_atoms": 9, "film_atoms_near_the_least": 9, "near_means_within_angstrom": 0.35}}, "in_the_top_angstrom_of_a_cell_of_the_bare_face": "1 Ta", "area_angstrom2": 58.4, "film_principal_strains": [-0.0058, -0.0058], "angle_as_laid_between_film_shortest_in_plane_bond_and_face_shortest_repeat_degrees": 19.1, "k_mesh": [4, 4, 1], "crystals": ["Ta₂C is indexed in P-3m1, with a = 3.103 Å, c = 4.933 Å, as DFT relaxed it. It started from the Crystallography Open Database's entry 8101059, which PET-MAD relaxed first."], "structure_relaxed_by_PET_MAD": {"cell_angstrom": [[1.551, -8.061, 0.0], [7.757, -2.687, 0.0], [0.0, 0.0, 27.512]], "elements": ["Ta", "Ta", "Ta", "Ta", "Ta", "Ta", "Ta", "C", "C", "C", "C", "C", "C", "C", "Ta", "Ta", "Ta", "Ta", "Ta", "Ta", "Ta", "Ta", "Ta", "Ta", "Ta", "Ta", "Ta", "Ta", "C", "C", "C", "C", "C", "C", "C", "Ta", "Ta", "Ta", "Ta", "Ta", "Ta", "Ta", "Re", "Re", "Re", "Re", "Re", "Re", "Re", "Re", "Re", "Re", "Re", "Re", "Re", "Re", "Re", "Re", "Re", "Re", "Re", "Re", "Re", "Re", "Re", "Re", "Re", "Re", "Re", "Re", "Re", "Re", "Re", "Re", "Re", "Re", "Re", "Re"], "positions_angstrom": [[6.207, -7.166, 5.5], [3.104, -7.166, 5.5], [4.656, -4.479, 5.5], [1.553, -4.479, 5.5], [3.104, -1.792, 5.5], [7.758, -4.479, 5.5], [7.758, -9.854, 5.5], [7.758, -8.062, 6.71], [4.655, -8.062, 6.71], [6.206, -5.375, 6.71], [3.104, -5.375, 6.71], [4.655, -2.688, 6.71], [1.552, -2.688, 6.71], [0.001, -0.0, 6.71], [4.654, -6.27, 7.956], [1.551, -6.27, 7.956], [3.103, -3.583, 7.956], [7.757, -6.27, 7.956], [1.551, -0.896, 7.956], [6.206, -3.583, 7.956], [6.206, -8.957, 7.956], [6.204, -7.161, 10.408], [3.103, -7.171, 10.391], [4.659, -4.482, 10.389], [1.539, -4.474, 10.389], [3.105, -1.777, 10.389], [7.744, -4.469, 10.392], [7.764, -9.84, 10.392], [7.768, -8.014, 11.669], [4.684, -8.088, 11.666], [6.164, -5.38, 11.668], [3.096, -5.372, 11.613], [4.659, -2.687, 11.612], [1.552, -2.674, 11.613], [9.308, -10.744, 11.664], [4.555, -6.34, 12.903], [1.567, -6.25, 12.907], [3.103, -3.577, 12.848], [7.744, -6.139, 12.905], [1.558, -0.91, 12.909], [6.183, -3.573, 12.909], [6.318, -9.004, 12.904], [14.588, -16.625, 15.394], [11.92, -15.809, 15.248], [17.074, -17.736, 15.398], [13.946, -13.99, 15.251], [11.361, -13.148, 15.248], [16.634, -14.945, 15.296], [14.873, -19.334, 15.393], [12.393, -18.407, 15.292], [17.51, -20.349, 15.293], [16.053, -16.411, 17.566], [13.429, -15.5, 17.522], [10.869, -14.607, 17.524], [15.509, -13.738, 17.508], [12.922, -12.837, 17.522], [10.357, -11.917, 17.508], [16.526, -19.115, 17.566], [13.949, -18.17, 17.566], [11.356, -17.29, 17.506], [14.477, -16.706, 19.787], [11.891, -15.81, 19.787], [17.063, -17.602, 19.787], [13.96, -14.019, 19.787], [11.374, -13.123, 19.787], [16.546, -14.914, 19.787], [14.994, -19.393, 19.787], [12.408, -18.497, 19.787], [17.58, -20.289, 19.787], [16.028, -16.407, 22.012], [13.443, -15.512, 22.012], [10.857, -14.616, 22.012], [15.511, -13.72, 22.012], [12.926, -12.824, 22.012], [10.34, -11.929, 22.012], [16.546, -19.094, 22.012], [13.96, -18.199, 22.012], [11.374, -17.303, 22.012]]}, "structure_relaxed_by_DFT": {"cell_angstrom": [[1.551, -8.061, 0.0], [7.757, -2.687, 0.0], [0.0, 0.0, 27.512]], "elements": ["Ta", "Ta", "Ta", "Ta", "Ta", "Ta", "Ta", "C", "C", "C", "C", "C", "C", "C", "Ta", "Ta", "Ta", "Ta", "Ta", "Ta", "Ta", "Ta", "Ta", "Ta", "Ta", "Ta", "Ta", "Ta", "C", "C", "C", "C", "C", "C", "C", "Ta", "Ta", "Ta", "Ta", "Ta", "Ta", "Ta", "Re", "Re", "Re", "Re", "Re", "Re", "Re", "Re", "Re", "Re", "Re", "Re", "Re", "Re", "Re", "Re", "Re", "Re", "Re", "Re", "Re", "Re", "Re", "Re", "Re", "Re", "Re", "Re", "Re", "Re", "Re", "Re", "Re", "Re", "Re", "Re"], "positions_angstrom": [[6.207, -7.166, 5.5], [3.104, -7.166, 5.5], [4.656, -4.479, 5.5], [1.553, -4.479, 5.5], [3.104, -1.792, 5.5], [7.758, -4.479, 5.5], [7.758, -9.854, 5.5], [7.758, -8.062, 6.71], [4.655, -8.062, 6.71], [6.206, -5.375, 6.71], [3.104, -5.375, 6.71], [4.655, -2.688, 6.71], [1.552, -2.688, 6.71], [0.001, -0.0, 6.71], [4.654, -6.27, 7.956], [1.551, -6.27, 7.956], [3.103, -3.583, 7.956], [7.757, -6.27, 7.956], [1.551, -0.896, 7.956], [6.206, -3.583, 7.956], [6.206, -8.957, 7.956], [6.205, -7.165, 10.448], [3.108, -7.18, 10.419], [4.662, -4.484, 10.41], [1.541, -4.482, 10.409], [3.102, -1.781, 10.41], [7.74, -4.476, 10.419], [7.766, -9.839, 10.418], [7.77, -8.022, 11.676], [4.68, -8.092, 11.674], [6.165, -5.38, 11.676], [3.098, -5.37, 11.617], [4.653, -2.693, 11.615], [1.556, -2.684, 11.617], [9.307, -10.748, 11.662], [4.55, -6.326, 12.93], [1.561, -6.26, 12.922], [3.102, -3.582, 12.857], [7.76, -6.15, 12.93], [1.553, -0.906, 12.922], [6.192, -3.578, 12.922], [6.304, -9.02, 12.928], [14.621, -16.6, 15.383], [11.912, -15.804, 15.231], [17.083, -17.784, 15.387], [13.938, -14.006, 15.234], [11.374, -13.152, 15.234], [16.666, -14.956, 15.284], [14.83, -19.322, 15.379], [12.38, -18.382, 15.284], [17.487, -20.376, 15.284], [16.044, -16.422, 17.518], [13.418, -15.516, 17.466], [10.869, -14.598, 17.467], [15.52, -13.754, 17.459], [12.939, -12.848, 17.465], [10.36, -11.911, 17.46], [16.529, -19.107, 17.519], [13.962, -18.184, 17.517], [11.345, -17.3, 17.458], [14.477, -16.71, 19.757], [11.891, -15.814, 19.757], [17.063, -17.605, 19.757], [13.96, -14.022, 19.757], [11.374, -13.127, 19.757], [16.545, -14.918, 19.757], [14.994, -19.397, 19.757], [12.408, -18.501, 19.757], [17.58, -20.292, 19.757], [16.028, -16.411, 21.982], [13.442, -15.515, 21.982], [10.857, -14.62, 21.982], [15.511, -13.724, 21.982], [12.925, -12.828, 21.982], [10.34, -11.932, 21.982], [16.545, -19.098, 21.982], [13.96, -18.202, 21.982], [11.374, -17.307, 21.982]]}, "run_times": ["search of a film's placings with PET-MAD (78 atoms): 45 s on 16 vCPUs (AMD EPYC).", "r²SCAN+rVV10 relaxation of a slab, 5 runs (36 to 78 atoms): 82 to 350 s each on 16 vCPUs (AMD EPYC, Intel Xeon)."]}